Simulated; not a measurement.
{"formula": "GaAl3N4", "space_group": "Cm", "property": "core-level binding energy in X-ray photoemission", "of": {"line": "Al 2p3/2"}, "method": {"name": "HSE06 without the valence electrons' spin–orbit coupling, with a core electron taken out of one atom in a supercell of 72 atoms, and the valence electrons relaxed (ΔSCF)", "program": "dft", "known_error": "In our tests without moments, this calculation in HSE06 missed 25 measured lines of B to Ti by 0.45 eV on average, mostly on the low side."}, "notes": ["The hole leaves the supercell charged. The DFT code adds 0.51 eV for its periodic images, with the electrons' permittivity of 4.4 to 4.6 that it gives in r²SCAN.", "Counted from the valence band's top, an energy tells as much of that top as of the atom's charge, and a spectrum that is counted from the Fermi level would lie higher.", "The sites of Al are numbered as the structure lists them, and a value without a site is the mean over its atoms.", "The energies are the calculation's own, with no measured line to set their scale. In the supercell, the DFT code's search for a lower state of the electrons was off. Satellites, vibrations and surfaces are left out.", "The remaining notes are on the crystal's structure and ground state.", "The gap in r²SCAN is typically 20 to 30% too narrow, by our tests."], "values": {"binding_energy_from_the_valence_band_top_eV": 70.96, "binding_energy_from_the_valence_band_top_by_site_eV": {"Al1": 70.98, "Al2": 70.91, "Al3": 70.99}, "counted_from": "the valence band's top"}, "structure": {"cell": {"a": 11.437, "b": 3.125, "c": 5.41, "beta": 118.23}, "sites": [["Ga", "2a", 0, 0, 0], ["Al", "2a", 0.2479, 0, 0.5825], ["Al", "2a", 0.4992, 0, 0.4999], ["Al", "2a", 0.7503, 0, 0.0836], ["N", "2a", 0.1937, 0, 0.1936], ["N", "2a", 0.4357, 0, 0.7633], ["N", "2a", 0.6886, 0, 0.6899], ["N", "2a", 0.9389, 0, 0.2791]], "relaxed_in": "r²SCAN", "starting_structure": "an ordered model of a disordered alloy, made by putting other elements into a structure from the Materials Project or the Crystallography Open Database and relaxing it with the learned potential PET-OMat"}, "ground_state": {"method": "r²SCAN", "program": "dft", "energy_above_hull_meV_per_atom": 5, "magnetic_order": "none"}, "notes_on_the_results": {"notes": ["The same calculation in plain r²SCAN gives a mean of 73.09 eV. Part of that difference is the core's own, and alike in all of the element's crystals."]}, "run_times": {"this_property": ["HSE06 single point (8 atoms, 48 k-points): 8 s on 16 vCPUs (AMD EPYC).", "r²SCAN DFPT permittivity and Born charges with their ground state (8 atoms, 120 k-points, further k-points of its own for the field's response): 10 s on 16 vCPUs (AMD EPYC).", "pydefect, image-charge correction: 1 s on 4 vCPUs (Intel Xeon).", "HSE06 ΔSCF core-level binding energy from a ground state and a spin-polarised core-hole run, 3 runs (72 atoms, 6 k-points): 17 to 24 min each on 16 vCPUs (AMD EPYC), summing to 63 min.", "r²SCAN single point (8 atoms, 54 k-points): 6 s on 4 vCPUs (AMD EPYC).", "r²SCAN ΔSCF core-level binding energy from a ground state and a spin-polarised core-hole run, 3 runs (72 atoms, 6 k-points): 50 to 79 s each on 16 vCPUs (AMD EPYC), summing to 3.2 min.", "Together these used 18 vCPU-hours."]}}